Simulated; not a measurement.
{"material": "amorphous SiO₂/largely crystalline HfO₂ with an oxide layer of 75% Ti and 25% Mg", "family": "dipole layers between amorphous silica and largely crystalline hafnia", "design": {"dopant": "Mg", "codopant": "Ti", "share": 75}, "added_cations_1e14_per_cm2": {"Mg": 1.81, "Ti": 5.44}, "method": "Learned potentials made this structure. NEP89 quenched the two films, and PET-MAD relaxed them, and then, with every mass set to 25 u, melted the middle of the stack at 5000 K, held it at 3200 K for 4.5 ps, cooled it to 1400 K in 9 ps and then to 100 K, and relaxed it. r²SCAN at 500 eV (PAW, Γ point, dipole correction) then relaxed it for up to 12 steps, towards 0.12 eV/Å. Atoms tagged 0 stayed where the potentials put them, and those tagged 2 moved as one body. The undoped stacks' and crystalline oxides' values were calculated beforehand in the DFT code, with the same PAW files. A threshold shift is the vacuum step of a blank, which is the same stack with a layer of HfO₂, less this stack's.", "check_against_measurements": "This method missed its check: for six elements, differences between mean shifts were 0.32 V off, where 0.25 was allowed and predicting no change gives 0.44. That supports a large change's direction, and not its size. The other quantities are unchecked. Measured with Ti alone, in other stacks: about +0.25 V for 1 nm of its oxide (Maeng et al., Applied Physics Letters 96, 082905, 2010).", "limits": "There is no silicon channel, gate metal or fixed charge, and the layer was put at the interface by hand. The potentials have no explicit long-range electrostatics. PET-MAD's energies favour large dipoles more than r²SCAN's do, so it probably exaggerates differences between layers. The slab's free faces can set its gap. The melt's height is fixed by an assumed volume for each oxide, which the added thickness mostly repeats.", "note": "This is one small glass. Its step scatters from glass to glass by 0.6 to 1.2 V, depending on the layer, so only the mean of many is a prediction. A state's shares are as the DFT code divides it among the atoms, and another division would give other shares.", "zero_of_the_shifts": "The blank only adds HfO₂ to HfO₂, which should shift nothing, yet its vacuum step lies 0.26 ± 0.05 V from that of the stack with no layer, for an unknown cause. So the zero of these shifts is unsure by about that much, and those from the blank were mostly more negative than the measured ones. This layer's mean shift is negative from the blank and positive from the stack with no layer, so the calculation doesn't show which way it moves a threshold.", "threshold_shift_of_all_cells_V": {"mean": -0.209, "standard_error": 0.064, "cells": 125, "mean_from_the_stack_with_no_layer": 0.057}, "r2SCAN": {"vacuum_step_hafnia_less_silica_eV": -1.509, "slab_gap_eV": 2.701, "highest_filled_state_shares": {"Si": 0.04, "O": 0.94, "Hf": 0.0, "Ti": 0.01, "Mg": 0.01}, "lowest_empty_state_shares": {"Si": 0.0, "O": 0.17, "Hf": 0.02, "Ti": 0.8, "Mg": 0.0}, "threshold_shift_V": -0.031, "largest_force_left_eV_per_angstrom": 0.051, "dopants": {"Mg": {"effective_coordination_number": 4.26, "oxygen_bond_angstrom": 2.045, "share_of_its_oxygens_on_Si": 0.38, "share_of_its_oxygens_on_Hf": 0.75}, "Ti": {"effective_coordination_number": 4.34, "oxygen_bond_angstrom": 1.863, "share_of_its_oxygens_on_Si": 0.23, "share_of_its_oxygens_on_Hf": 0.77}}, "Si_O_Si_bridges": 43, "oxygens_on_one_Si": 10, "O_O_bonds": 0}, "structure_from_the_learned_potentials": {"cell_angstrom": [10.5, 10.5, 29.0], "elements": "Si O Si O O O O Si Si Si O Si Si O O O O O Si O O O Si Si O O Si O O Si Si O Si O O O O O Si O O Si O O O O O Si Si O O O O Si Si O O O O O O Si Si O O O O Si O Si O O O Hf Hf O Hf Hf O Hf Hf O O O O O O O O O Hf Hf Hf O O O O O O O Hf Hf Hf Hf O O O O Hf O O O Hf O O Hf O O O O O Hf O O O O O Hf O O O O Hf O Hf Hf Hf Hf O O O O O Hf O O Ti O Ti O Ti Mg O O O Mg Ti Ti O O O O Ti O O O", "tags": "1111100100001101100111010101011000010011100001010010110000011100101110112221112112112111112221111212111212121111121222121121221211121111121112211111111111111111111111", "positions_angstrom": [[6.356, 6.882, 9.696], [8.082, 7.97, 14.436], [1.702, 4.617, 10.692], [1.46, 0.584, 14.234], [7.388, 0.318, 10.111], [4.228, 0.771, 6.079], [3.615, 0.023, 8.433], [10.075, 6.503, 10.179], [8.544, 1.323, 6.194], [1.654, 8.799, 6.699], [7.317, 7.693, 6.176], [6.32, 3.353, 6.231], [7.685, 4.627, 11.049], [7.168, 3.363, 10.139], [10.498, 6.438, 8.62], [6.632, 5.872, 10.939], [9.07, 5.266, 10.477], [3.289, 8.769, 6.53], [4.272, 9.977, 7.048], [6.76, 8.367, 10.066], [10.14, 10.303, 12.264], [4.983, 0.111, 17.165], [1.027, 1.058, 5.91], [5.824, 3.072, 9.258], [3.034, 5.487, 8.096], [4.73, 2.153, 10.008], [7.544, 6.204, 6.818], [9.552, 7.943, 10.736], [8.376, 9.32, 8.059], [3.865, 0.936, 10.692], [10.322, 0.604, 13.667], [3.107, 3.1, 7.205], [0.102, 6.146, 7.04], [7.594, 2.522, 5.646], [7.888, 10.376, 5.779], [1.386, 8.819, 11.005], [9.104, 5.886, 6.511], [1.35, 9.315, 8.24], [0.642, 3.514, 13.362], [9.951, 10.42, 9.752], [0.955, 6.072, 10.966], [2.081, 4.222, 7.74], [1.308, 1.248, 7.516], [0.946, 4.78, 6.733], [2.177, 1.953, 5.132], [1.266, 3.632, 11.872], [8.712, 1.345, 7.839], [6.43, 9.708, 10.893], [7.343, 9.203, 6.779], [6.665, 4.953, 6.238], [4.911, 10.178, 10.67], [1.139, 9.95, 5.652], [6.75, 9.358, 12.455], [4.022, 5.538, 9.348], [8.544, 0.18, 8.963], [5.803, 9.532, 7.171], [6.145, 2.661, 7.709], [0.892, 7.412, 6.39], [7.179, 6.339, 8.397], [7.863, 4.167, 12.574], [1.424, 3.908, 9.233], [10.386, 9.392, 10.957], [2.012, 0.276, 8.627], [4.918, 3.121, 5.394], [3.266, 5.07, 10.704], [10.025, 1.533, 5.55], [2.282, 0.893, 10.11], [6.657, 8.458, 13.833], [5.192, 4.518, 9.034], [3.613, 2.255, 5.905], [4.743, 6.969, 9.458], [8.532, 7.518, 17.368], [2.054, 9.739, 22.019], [9.06, 8.068, 23.15], [0.321, 5.631, 21.541], [0.296, 3.892, 20.197], [9.065, 2.676, 20.949], [6.916, 3.583, 14.23], [9.07, 4.642, 22.047], [1.741, 5.368, 15.322], [5.569, 7.656, 19.322], [7.311, 6.823, 23.278], [7.011, 9.11, 19.427], [7.411, 1.214, 20.748], [5.558, 1.676, 22.724], [5.649, 7.186, 13.685], [9.354, 9.842, 18.999], [7.688, 5.159, 15.365], [0.419, 1.964, 16.788], [5.832, 4.764, 18.014], [3.801, 0.34, 22.557], [7.302, 0.34, 22.568], [5.558, 8.076, 23.143], [4.121, 9.046, 18.873], [3.831, 3.699, 20.498], [1.413, 4.47, 17.025], [1.843, 1.959, 19.014], [3.813, 9.262, 23.86], [1.026, 8.366, 13.774], [9.061, 1.672, 22.74], [0.479, 0.398, 18.248], [2.301, 1.892, 15.88], [3.59, 0.653, 18.635], [3.821, 5.635, 21.54], [5.678, 1.892, 18.974], [2.06, 1.676, 22.722], [7.354, 6.438, 19.536], [2.049, 7.169, 21.343], [7.45, 5.777, 17.279], [3.766, 1.154, 20.689], [0.142, 9.425, 16.752], [5.722, 7.384, 17.314], [2.048, 2.681, 20.92], [5.571, 4.648, 22.037], [3.107, 9.014, 15.138], [0.3, 0.338, 22.567], [5.551, 7.168, 21.337], [3.81, 6.821, 23.28], [5.197, 4.265, 13.698], [0.306, 9.258, 23.868], [3.555, 1.139, 12.266], [7.621, 0.449, 18.772], [7.3, 9.261, 23.868], [8.975, 4.645, 17.826], [2.07, 4.646, 22.038], [0.311, 6.817, 23.286], [7.322, 3.733, 20.538], [7.326, 5.632, 21.539], [0.265, 1.37, 20.861], [7.539, 0.257, 16.791], [3.483, 8.926, 12.669], [5.56, 9.741, 22.008], [4.377, 8.765, 16.644], [0.304, 6.912, 19.47], [0.039, 3.535, 18.079], [8.954, 7.866, 19.281], [5.584, 2.77, 20.977], [2.057, 8.071, 23.148], [2.327, 0.231, 17.091], [0.031, 4.899, 13.966], [1.724, 9.732, 19.334], [9.064, 7.165, 21.342], [9.054, 9.735, 22.022], [2.17, 7.792, 19.24], [2.691, 6.15, 13.275], [9.206, 1.942, 18.872], [5.322, 3.137, 17.611], [3.63, 2.561, 17.257], [1.342, 8.502, 15.759], [2.475, 7.785, 17.211], [6.141, 0.769, 15.528], [8.738, 9.242, 15.954], [6.777, 1.554, 14.072], [9.328, 0.08, 14.727], [3.792, 6.505, 19.643], [9.217, 6.318, 14.581], [4.403, 5.88, 13.934], [3.193, 10.497, 13.656], [1.894, 3.382, 14.461], [10.172, 2.235, 13.405], [6.291, 2.707, 16.179], [3.73, 5.737, 15.579], [2.076, 7.856, 12.462], [0.442, 6.86, 15.663], [4.041, 1.066, 14.915], [5.907, 9.391, 15.009]]}, "structure_after_r2SCAN": {"cell_angstrom": [10.5, 10.5, 29.0], "elements": "Si O Si O O O O Si Si Si O Si Si O O O O O Si O O O Si Si O O Si O O Si Si O Si O O O O O Si O O Si O O O O O Si Si O O O O Si Si O O O O O O Si Si O O O O Si O Si O O O Hf Hf O Hf Hf O Hf Hf O O O O O O O O O Hf Hf Hf O O O O O O O Hf Hf Hf Hf O O O O Hf O O O Hf O O Hf O O O O O Hf O O O O O Hf O O O O Hf O Hf Hf Hf Hf O O O O O Hf O O Ti O Ti O Ti Mg O O O Mg Ti Ti O O O O Ti O O O", "tags": "1111100100001101100111010101011000010011100001010010110000011100101110112221112112112111112221111212111212121111121222121121221211121111121112211111111111111111111111", "positions_angstrom": [[6.351, 6.884, 9.691], [8.07, 7.974, 14.38], [1.702, 4.614, 10.67], [1.45, 0.63, 14.175], [7.387, 0.328, 10.1], [4.228, 0.771, 6.079], [3.615, 0.023, 8.433], [10.083, 6.508, 10.173], [8.544, 1.323, 6.194], [1.654, 8.799, 6.699], [7.317, 7.693, 6.176], [6.32, 3.353, 6.231], [7.696, 4.636, 11.026], [7.181, 3.375, 10.12], [10.498, 6.438, 8.62], [6.643, 5.881, 10.935], [9.084, 5.274, 10.471], [3.289, 8.769, 6.53], [4.272, 9.977, 7.048], [6.752, 8.374, 10.047], [10.166, 10.328, 12.228], [4.969, 0.131, 17.087], [1.027, 1.058, 5.91], [5.834, 3.087, 9.247], [3.034, 5.487, 8.096], [4.734, 2.172, 9.989], [7.544, 6.204, 6.818], [9.565, 7.948, 10.74], [8.376, 9.32, 8.059], [3.87, 0.956, 10.661], [10.313, 0.636, 13.626], [3.107, 3.1, 7.205], [0.102, 6.146, 7.04], [7.594, 2.522, 5.646], [7.888, 10.376, 5.779], [1.401, 8.842, 10.942], [9.104, 5.886, 6.511], [1.35, 9.315, 8.24], [0.613, 3.542, 13.316], [9.955, 10.425, 9.735], [0.97, 6.077, 10.947], [2.081, 4.222, 7.74], [1.308, 1.248, 7.516], [0.946, 4.78, 6.733], [2.177, 1.953, 5.132], [1.242, 3.624, 11.832], [8.712, 1.345, 7.839], [6.423, 9.719, 10.864], [7.343, 9.203, 6.779], [6.665, 4.953, 6.238], [4.908, 10.194, 10.648], [1.139, 9.95, 5.652], [6.751, 9.38, 12.423], [4.026, 5.534, 9.342], [8.544, 0.18, 8.963], [5.803, 9.532, 7.171], [6.145, 2.661, 7.709], [0.892, 7.412, 6.39], [7.179, 6.339, 8.397], [7.875, 4.172, 12.549], [1.414, 3.903, 9.22], [10.394, 9.4, 10.933], [2.012, 0.276, 8.627], [4.918, 3.121, 5.394], [3.272, 5.039, 10.69], [10.025, 1.533, 5.55], [2.282, 0.913, 10.099], [6.648, 8.462, 13.777], [5.208, 4.535, 9.02], [3.613, 2.255, 5.905], [4.734, 6.968, 9.475], [8.533, 7.546, 17.286], [2.051, 9.787, 21.924], [9.057, 8.116, 23.054], [0.318, 5.679, 21.446], [0.295, 3.942, 20.112], [9.059, 2.722, 20.855], [6.906, 3.585, 14.175], [9.066, 4.69, 21.952], [1.746, 5.412, 15.242], [5.569, 7.696, 19.233], [7.308, 6.871, 23.182], [7.012, 9.148, 19.354], [7.405, 1.264, 20.656], [5.555, 1.724, 22.629], [5.644, 7.195, 13.602], [9.348, 9.88, 18.913], [7.678, 5.163, 15.304], [0.417, 1.999, 16.704], [5.835, 4.792, 17.926], [3.798, 0.388, 22.461], [7.299, 0.388, 22.473], [5.554, 8.124, 23.048], [4.116, 9.075, 18.788], [3.828, 3.747, 20.407], [1.411, 4.513, 16.94], [1.832, 2.019, 18.922], [3.81, 9.31, 23.764], [1.059, 8.414, 13.686], [9.058, 1.72, 22.644], [0.47, 0.435, 18.17], [2.294, 1.924, 15.8], [3.585, 0.687, 18.545], [3.818, 5.683, 21.444], [5.672, 1.926, 18.891], [2.056, 1.724, 22.626], [7.351, 6.474, 19.444], [2.046, 7.217, 21.248], [7.448, 5.801, 17.202], [3.761, 1.2, 20.598], [0.137, 9.452, 16.689], [5.731, 7.416, 17.236], [2.046, 2.729, 20.826], [5.568, 4.696, 21.941], [3.092, 9.049, 15.075], [0.297, 0.386, 22.472], [5.548, 7.216, 21.242], [3.807, 6.869, 23.185], [5.19, 4.262, 13.649], [0.303, 9.306, 23.773], [3.566, 1.175, 12.236], [7.614, 0.484, 18.692], [7.297, 9.309, 23.773], [8.983, 4.678, 17.745], [2.067, 4.694, 21.943], [0.308, 6.865, 23.191], [7.316, 3.78, 20.449], [7.322, 5.68, 21.444], [0.26, 1.41, 20.768], [7.519, 0.271, 16.721], [3.499, 8.942, 12.609], [5.556, 9.789, 21.912], [4.37, 8.783, 16.566], [0.305, 6.963, 19.374], [0.05, 3.565, 17.995], [8.947, 7.912, 19.189], [5.579, 2.818, 20.886], [2.054, 8.119, 23.053], [2.318, 0.272, 17.016], [0.014, 4.937, 13.895], [1.728, 9.778, 19.255], [9.06, 7.213, 21.246], [9.051, 9.783, 21.927], [2.171, 7.837, 19.156], [2.685, 6.164, 13.214], [9.202, 1.98, 18.784], [5.313, 3.166, 17.53], [3.622, 2.59, 17.169], [1.334, 8.539, 15.687], [2.47, 7.815, 17.131], [6.118, 0.781, 15.45], [8.724, 9.254, 15.891], [6.761, 1.557, 13.998], [9.32, 0.086, 14.674], [3.788, 6.545, 19.552], [9.196, 6.324, 14.51], [4.4, 5.888, 13.854], [3.178, 10.507, 13.589], [1.879, 3.428, 14.4], [10.138, 2.266, 13.385], [6.284, 2.713, 16.103], [3.733, 5.782, 15.507], [2.094, 7.87, 12.384], [0.435, 6.899, 15.566], [4.031, 1.071, 14.845], [5.894, 9.39, 14.951]]}, "run_times": ["melt and quench of 2 cells with the learned potential PET-MAD, 64 runs (166 atoms): 2,293 to 5,733 s each on 4 vCPUs (AMD EPYC, Intel Xeon).", "r²SCAN relaxation, 127 runs (166 atoms): 90 to 1,188 s each on 16 vCPUs (AMD EPYC, Intel Xeon).", "HSE06 single point, 4 runs (166 atoms): 429 to 590 s each on 16 vCPUs (AMD EPYC)."]}